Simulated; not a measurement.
{"formula": "SmH3", "space_group": "P-3c1", "property": "surface energy and band edges", "of": {"face": "(0 0 0 1)", "termination": "3 H, with H at 0.64 Å beneath it as cut"}, "method": {"name": "r²SCAN on a slab, with HSE06 for the band edges that are marked so", "program": "our DFT code", "known_error": "In our tests on ten faces, ionisation energies were on average 0.4 eV off in HSE06 and 0.8 in r²SCAN, and up to 1.1 and 1.7 too low (MgO), and seven faces' affinities 0.3 and 0.4 eV off on average, and up to 0.9 and 1.2; the surface energy is untested."}, "notes": ["The cut breaks 16.2 Sm–H (2.33 Å) bonds per nm², for the two new faces together.", "The band edges leave out the 4f levels of Sm, which may really lie in the gap and set the ionisation energy or the affinity.", "The slab is bare and stoichiometric. A learned potential (PET-OMat) chose its cut and starting positions, from which r²SCAN relaxed it, with its middle held. A reconstruction may have been missed.", "The remaining notes are on the crystal's structure and ground state.", "Sm is calculated as trivalent, with its 4f electrons held in the core, so their moment and levels are left out. Its PAW file is pslibrary's, regenerated with an added f projector that was set by agreement with VASP.", "Sm's empty 4f level may really lie below the conduction band, and narrow the gap."], "caution": "The crystal's structure or ground state is in some doubt; see the notes after the results.", "values": {"surface_energy_J_per_m2": 0.59, "ionisation_energy_eV": 4.62, "electron_affinity_eV": 4.48, "ionisation_energy_hse06_eV": 4.76, "electron_affinity_hse06_eV": 4.33, "gap_at_face_eV": 0.14, "tensile_surface_stress_averaged_over_directions_N_per_m": 1.1, "outer_atoms_move_out_from_slab_middle_A": {"H": -0.02}}, "structure": {"cell": {"a": 6.533, "c": 6.801}, "sites": [["Sm", "6f", 0.3371, 0, 0.25], ["H", "2a", 0, 0, 0.25], ["H", "4d", "1/3", "2/3", 0.1855], ["H", "12g", 0.0302, 0.3513, 0.9081]], "relaxed_in": "r²SCAN", "starting_structure": "a calculated one from the Materials Project", "slab": {"atoms": 72, "thickness_A": 20.4, "surface_cell": {"a": 6.53, "b": 6.53, "gamma": 120.0}}}, "ground_state": {"method": "r²SCAN", "program": "our DFT code", "energy_above_hull_meV_per_atom": 0, "magnetic_order_without_4f_moments": "none"}, "notes_on_the_results": {"notes": ["The remaining notes are on the crystal's structure and ground state.", "In r²SCAN, a gap as narrow as this crystal's is often half the real one, or less."]}, "run_times": {"this_property": ["The learned potential PET-OMat, first guess at the structure, which DFT may not use (24 atoms): 12 s on 4 vCPUs (AMD EPYC).", "The learned potential PET-OMat, screening and relaxations of candidate slabs, 3 runs (at most 128 atoms): from 82 s (1 face) to 9.7 min (12 faces) on 16 vCPUs (AMD EPYC), summing to 13 min.", "Our DFT code, r²SCAN relaxation in a fixed cell, 6 runs (cell with vacuum): from 12 s (48 atoms, 16 k-points, 5 steps) to 45 s (120 atoms, 12 k-points, 4 steps) on 16 vCPUs, summing to 2.8 min.", "Our DFT code, r²SCAN single point, 8 runs (cell with vacuum): from 5 s (48 atoms, 9 k-points) to 42 s (72 atoms, 25 k-points) on 16 vCPUs, summing to 2.9 min.", "Our DFT code, r²SCAN single point, 4 runs: from 14 s (24 atoms, 5×5×5 k-mesh) to 40 s (24 atoms, 150 k-points) on 4 vCPUs (Intel Xeon), summing to 1.8 min.", "Our DFT code, r²SCAN single point with band energies, 3 runs (cell with vacuum): from 16 s (72 atoms, 25 k-points, bands at 8 k-points) to 80 s (120 atoms, 15 k-points, bands at 17 k-points) on 16 vCPUs (Intel Xeon), summing to 2.5 min.", "Our DFT code, r²SCAN single point with band energies, 2 runs (24 atoms, bands at 1 k-point): 11 s (4×4×4 k-mesh) and 14 s (5×5×5 k-mesh) on 4 vCPUs (Intel Xeon).", "Our DFT code, HSE06 single point, 4 runs: from 31 s (24 atoms, 4×4×4 k-mesh) to 19 min (72 atoms, 6 k-points, cell with vacuum) on 16 vCPUs, summing to 28 min.", "Our DFT code, HSE06 single point with band energies (24 atoms, 4×4×4 k-mesh, bands at 4 k-points): 2.1 min on 16 vCPUs (AMD EPYC).", "Together these used 14 vCPU-hours.", "These runs were for 3 cuts of its faces together."]}}